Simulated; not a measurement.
{"formula": "Tl2FePuO8", "space_group": "P-1", "property": "refractive index and optical absorption", "method": {"name": "r²SCAN by independent particles, moved to HSE06's gap, without excitons, local fields, phonons or spin–orbit coupling", "program": "dft", "known_error": "We have no test on magnets, and in our tests on 54 other crystals with direct gaps over 1.2 eV, it missed the refractive index measured below the gap by 3% on average."}, "notes": ["Spin–orbit coupling, which is left out, splits a partly filled f shell, and may change the gap and this spectrum markedly.", "HSE06 can hold up moments and open a false gap in a compound that is really a metal, as many with one d electron or a mixed valence are.", "The onsets share the error of HSE06's gap. We have no test on such magnets, and in our tests on four magnetic dioxides of actinides HSE06 missed the measured gap by 0.3 eV on average.", "Coordinates of k are in the reciprocal axes of the conventional cell.", "The remaining notes are on the crystal's structure and ground state.", "A partly filled 5f shell has several states in r²SCAN, and a calculation can end in one that is up to 0.1 eV per atom above the lowest, with another gap and another ranking of the magnetic orders.", "r²SCAN puts the filled 5f levels of plutonium too high and the empty ones too low, so the real gap may be much wider than r²SCAN's, as it was by 1.5 to 2 eV in our tests of three dioxides.", "The ground state's two gaps alone don't show whether spin–orbit coupling has inverted the bands.", "With spin–orbit coupling a gap in r²SCAN is usually too narrow, unless the bands are inverted, so it needn't be nearer the real one than the gap without.", "r²SCAN can choose the wrong magnetic order, or give one to a crystal that really has none."], "caution": "Some of these results are doubtful; see the notes after them.", "structure": {"cell": {"a": 4.942, "b": 5.05, "c": 6.55, "alpha": 86.9, "beta": 84.73, "gamma": 85.5}, "sites": [["Tl", "2i", 0.4606, 0.4805, 0.7633], ["Fe", "1a", 0, 0, 0], ["Pu", "1b", 0, 0, 0.5], ["O", "2i", 0.191, 0.1365, 0.7724], ["O", "2i", 0.1996, 0.1549, 0.2714], ["O", "2i", 0.2522, 0.7027, 0.0077], ["O", "2i", 0.2709, 0.6656, 0.4908]], "relaxed_in": "r²SCAN", "starting_structure": "a calculated one from the Alexandria database"}, "values": {"refractive_index_at_long_wavelengths": 2.55, "electronic_permittivity": 6.53, "refractive_index_at_589_nm": 2.78, "refractive_index_at_589_nm_by_polarisation": {"at 43° from a": 2.26, "at 21° from c": 2.86, "at 46° from b": 3.16}, "birefringence_at_long_wavelengths": 0.636, "birefringence_at_589_nm": 0.891, "abbe_number": null, "onset_of_direct_absorption_at_1_per_μm_eV": 1.57, "onset_above_band_gap_eV": 0.21, "onset_of_direct_absorption_at_10_per_μm_eV": 2.73, "direct_absorption_at_589_nm_per_μm": 4.0, "efficiency_of_an_ideal_solar_cell_0.5_μm_thick_by_direct_absorption_percent": 25.0}, "ground_state": {"method": "r²SCAN", "program": "dft", "energy_above_hull_meV_per_atom": 114, "magnetic_order": "ferromagnetic", "kind_of_order_is_decided_in_this_method": false}, "notes_on_the_results": {"notes": ["Every transition is moved up by 1.22 eV, which makes the least direct gap 1.56 eV, as in HSE06. The band gap in HSE06 is 1.36 eV, and without phonons nothing is absorbed between the two.", "The transition across r²SCAN's least direct gap, at the zone-boundary point k = (0.5, 0.5, 0), is weak: its Kane energy 2|p|²/m is 0.23 eV, as a mean over polarisations. The first transition at that point whose mean Kane energy is 1 eV or more lies 2.78 eV higher.", "Some polarisation reaches 1 per μm at 1.56 eV, and at 2.06 eV all of them do, a spread of 0.51 eV. The first polarisation lies at 38° from c and the last perpendicular to the ac plane, 73° apart.", "Up to 9 eV, the mean ε₂, smoothed by 0.1 eV, has peaks of 6.7 at 4.1 eV and 6.2 at 5.4 eV.", "Light of 589 nm lies above the direct gap, so the index there is the real part of a complex one, which we haven't tested and which can change fast with the wavelength. The mean index rises by 0.1478 from 656 to 486 nm, for an Abbe number of 12.1, which doesn't count, since the crystal absorbs at or near those wavelengths.", "Sunlight (AM1.5G) offers 34.3 mA/cm² above the band gap of 1.36 eV, of which a film 500 nm thick on a mirror, with no reflection at its front, absorbs 25.7 by direct transitions. With only the radiative loss of a perfect absorber with that gap, a film's efficiency would be 25.0%. That is as uncertain as the absorption near the edge.", "The shift exceeds the gap that it corrects, so the strength of the absorption near the edge is uncertain. Where that absorption is strong, the index is uncertain too, even at long wavelengths. In a magnet one shift for all transitions is crude, and those within an ion's own shell, which colour many such crystals, are missing. With Tl and Pu, spin–orbit coupling could lower the edge by anything from almost nothing to about 1.2 eV, and no value from this spectrum is corrected for that. If p, d or f levels of Tl and Pu form a band edge, spin–orbit coupling mixes them, which can brighten a weak or forbidden transition, though not one that parity forbids, and can shrink the spread between polarisations. r²SCAN misplaces the f levels of Pu, so the transitions from or to them are unreliable.", "The remaining notes are on the crystal's structure and ground state.", "The ground state's moments on plutonium are the spins alone, without the orbital moments that spin–orbit coupling brings. The real moments on plutonium, and their order, may be quite different, or they may vanish.", "The magnetic order is undecided, since the lowest states are too close to rank with confidence.", "The gap depends on the order: in r²SCAN and on the same k-points, another state, with opposed spins and no net moment, has a gap that is 0.15 eV wider."]}, "run_times": {"this_property": ["HSE06 single point with band energies, 2 runs (12 atoms, 48 k-points, bands at 5 k-points, spin-polarised): 5.0 to 5.6 min each on 16 vCPUs (Intel Xeon).", "PBEsol+U single point, 2 runs (12 atoms, 18 k-points, spin-polarised): 15 to 18 s each on 4 vCPUs (Intel Xeon).", "PBEsol+U search for the lowest filling of the orbitals (12 atoms, 18 k-points, spin-polarised, light settings): 51 s on 4 vCPUs (Intel Xeon).", "r²SCAN single point with independent-particle optics, 2 runs (12 atoms, 256 k-points, spin-polarised): 31 s (1 k-point for the optics, 32 empty bands) and 3.5 min (53 empty bands, k·p interpolation between the k-points) on 16 vCPUs (AMD EPYC).", "Together these used 4.0 vCPU-hours."]}}